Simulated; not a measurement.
{"formula": "Ba2UCmO6", "space_group": "Fm-3m", "property": "orbital make-up of the electronic states", "method": {"name": "r²SCAN+U (U = 1 eV on uranium), with Löwdin's projections of the states", "program": "dft", "known_error": "We haven't tested it with a U on an f shell, and without a U another choice of orbitals often changes a share by 10 to 60% of itself, and typically moves a centre by 0.1 eV, or by 0.3 for an early metal's d and 0.7 for a metal's p."}, "notes": ["The DFT code projects the states on free atoms' orbitals, made orthogonal by Löwdin's method, and our own script averages over energy, so counts and shares are approximate.", "A shell's centre is the mean energy of the middle 80% of its filled states, over all its element's atoms, and its marks are the means around their 10% and 90% points. Its count includes its share of the bonds, so a formally empty shell has one too.", "What a shell has below the lowest energy that is counted, as in the 2s bands of N, O and F, is left out, so its count can be short.", "Energies are from the valence-band top, and states are counted down to −12 eV, or −17 for Ba 5p. A shell may have gaps between its marks, so its centre is a mean and needn't be a level. Weight in a distant band can pull a mark far out, and the centre too.", "The U lowers the filled states of the shell that it acts on and raises the empty ones, so these figures depend on its size.", "In reality the 5f states of U and Cm are much changed by spin–orbit coupling and by correlation, which are left out, so their figures are only a rough guide.", "The shares of the highest filled and the lowest empty state are means over any states that are degenerate with them. Those within 0.3 eV can differ, since a flatter band nearby can outweigh that state.", "The rest of the states lies in shells that aren't named, such as most elements' outer s, or in no orbital, as between the atoms. Most metals' empty p shells aren't projected on, so their neighbours' counts and shares take in part of that weight.", "The empty d shell of Ba is projected on for the shares, and not for the counts.", "The d shells of Ba, U and Cm are wide enough to take in part of the neighbours' states, so their weight in the filled states can be too high.", "These states are calculated without spin–orbit coupling, which would split Ba 5p.", "The remaining notes are on the crystal's structure and ground state.", "Nearly all the compounds of Cm from which the hull is built are copies of like elements' compounds, so a missing competing phase is likelier than usual.", "The ground state's moments on uranium are the spins alone, without the orbital moments that spin–orbit coupling brings. The real moments on uranium, and their order, may be quite different, or they may vanish.", "In our tests on UO₂, CeO₂ and CeF₃, the gap in r²SCAN+U was about 1 to 3 eV too narrow (against the measured gaps in Chen and Kaltsoyannis, J. Phys. Chem. C 126, 11426, 2022; Lukens et al., Chemical Science, 2023; and Itoh et al., Journal of Luminescence, 2009).", "With spin–orbit coupling a gap in r²SCAN+U is usually too narrow, so it needn't be nearer the real one than the gap without.", "r²SCAN+U can choose the wrong magnetic order, or give one to a crystal that really has none."], "caution": "The crystal's structure or ground state is in some doubt; see the notes after the results.", "values": {"filled_shells": {"Ba 5p": {"electrons_per_atom": 5.9, "centre_eV": -13.08, "lower_mark_eV": -13.2, "upper_mark_eV": -13.0}, "U 6d": {"electrons_per_atom": 1.7, "centre_eV": -4.16, "lower_mark_eV": -4.7, "upper_mark_eV": -3.4}, "U 5f": {"electrons_per_atom": 2.6, "centre_eV": -1.64, "lower_mark_eV": -3.5, "upper_mark_eV": 0.0}, "Cm 6d": {"electrons_per_atom": 1.3, "centre_eV": -3.72, "lower_mark_eV": -4.6, "upper_mark_eV": -2.6}, "Cm 5f": {"electrons_per_atom": 7.1, "centre_eV": -1.0, "lower_mark_eV": -2.9, "upper_mark_eV": -0.3}, "O 2p": {"electrons_per_atom": 4.8, "centre_eV": -3.12, "lower_mark_eV": -4.4, "upper_mark_eV": -1.8}}, "shares_within_0.3_eV_of_the_valence_band_top_percent": {"U 5f": 47, "Cm 5f": 35, "O 2p": 15, "Ba 5d": 1, "the rest": 2}, "shares_within_0.3_eV_of_the_conduction_band_bottom_percent": {"U 5f": 82, "Cm 6d": 6, "Ba 5d": 5, "O 2p": 4, "Cm 5f": 1, "U 6d": 1, "the rest": 2}, "shares_of_the_highest_filled_state_percent": {"U 5f": 53, "Cm 5f": 28, "O 2p": 16, "Ba 5d": 1, "the rest": 2}, "shares_of_the_lowest_empty_state_percent": {"U 5f": 78, "Cm 6d": 10, "Ba 5d": 7, "O 2p": 3, "the rest": 1}, "other_spins_edge_below_the_valence_band_top_eV": 1.44, "other_spins_edge_above_the_conduction_band_bottom_eV": 0.22, "top_and_bottom_have_opposite_spins": false}, "structure": {"cell": {"a": 8.878}, "sites": [["Ba", "8c", 0.25, 0.25, 0.25], ["U", "4a", 0, 0, 0], ["Cm", "4b", 0.5, 0.5, 0.5], ["O", "24e", 0.2416, 0, 0]], "relaxed_in": "r²SCAN+U (U = 1 eV on uranium)", "starting_structure": "a guess, made by putting other elements into another crystal's structure, with its cell estimated from like compounds, by learned potentials and a fit to DFT's volumes"}, "ground_state": {"method": "r²SCAN+U", "program": "dft", "energy_above_hull_meV_per_atom": 0, "magnetic_order": "ferromagnetic"}, "notes_on_the_results": {"notes": ["The highest energy at which Ba 5p holds most of the states is −12.95 eV, and the next band begins 7.95 eV above that.", "The remaining notes are on the crystal's structure and ground state.", "One compound that might be among its lowest competing phases, Ba₁₇U₁₁O₄₂ (from the Materials Project, space group P-1, with 70 atoms in its primitive cell), went uncalculated, so the energy above the hull may be too low.", "The electrons with a U may settle in several states, and this is the lowest that a search found in this cell."]}, "run_times": {"this_property": ["r²SCAN+U single point with density of states, 2 runs (10 atoms, 5×5×5 k-mesh, 11×11×11 k-mesh for the density of states, spin-polarised): 22 to 25 s each on 16 vCPUs (Intel Xeon).", "Of these, the runs added for the analysis of the shells (methods run: r²SCAN+U) used 6.7 vCPU-minutes.", "Of these, the runs added for the analysis of the band edges (methods run: r²SCAN+U) used 5.9 vCPU-minutes.", "A calculation may also rest on runs that weren't added for it."]}}